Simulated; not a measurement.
{"series": "Adatoms on Pt(111) under 3% of biaxial tension", "what_changes": "the adatom", "about": "These values are gathered from the members' own records, and the series may have further members that aren't given here. A pair of members is compared in the methods that have both. The methods disagree on it if two put it in opposite orders, each by more than any stated margin, and it's otherwise too close to tell if one is within that margin. Signs are counted likewise. A percentage is null where the mean size is within the margin. Agreement between methods doesn't show that they're right.", "quantities": [{"quantity": "barrier for hopping, in the easiest direction, in eV", "methods_and_checks": ["Plane-wave PAW in the DFT code. Sites and paths were searched on a learned potential that was corrected to each member's first method, and were converged in every semilocal one, while any hybrid's values are single points. A barrier for hopping is the highest saddle on the lowest route that was found from the adatom's lowest site to a copy of it, less that site's energy. On flat faces, mostly of metals, r²SCAN+rVV10's barriers have a median error of 26% against 87 measurements, which misses our mark of 20%. No strained, capped, alloyed or partly covered metal was among them."], "members": [{"member": "Al", "note": "Its own record lists a doubt.", "PBEsol": 0.275, "r²SCAN+rVV10": 0.276, "RPBE": 0.25}, {"member": "Ti", "note": "Its own record lists a doubt.", "PBEsol": 0.389, "r²SCAN+rVV10": 0.405, "RPBE": 0.354}, {"member": "Mn", "note": "Its own record lists a doubt.", "PBEsol": 0.163, "r²SCAN+rVV10": 0.153, "RPBE": 0.139}, {"member": "Co", "note": "Its own record lists a doubt.", "PBEsol": 0.349, "r²SCAN+rVV10": 0.226, "RPBE": 0.269}, {"member": "Ni", "note": "Its own record lists a doubt.", "PBEsol": 0.298, "r²SCAN+rVV10": 0.238, "RPBE": 0.248}, {"member": "Cu", "note": "Its own record lists a doubt.", "PBEsol": 0.205, "r²SCAN+rVV10": 0.207, "RPBE": 0.177}, {"member": "Mo", "note": "Its own record lists a doubt.", "PBEsol": 0.667, "r²SCAN+rVV10": 0.662, "RPBE": 0.59}, {"member": "Ru", "note": "Its own record lists a doubt.", "PBEsol": 0.515, "r²SCAN+rVV10": 0.442, "RPBE": 0.443}, {"member": "Ag", "note": "Its own record lists a doubt.", "PBEsol": 0.154, "r²SCAN+rVV10": 0.147, "RPBE": 0.117}, {"member": "Ta", "note": "Its own record lists a doubt.", "PBEsol": 0.435, "r²SCAN+rVV10": 0.439, "RPBE": 0.371}, {"member": "W", "note": "Its own record lists a doubt, and the adatom is only metastable on the surface.", "PBEsol": 0.629, "r²SCAN+rVV10": 0.611, "RPBE": 0.534}, {"member": "Ir", "note": "Its own record lists a doubt.", "PBEsol": 0.668, "r²SCAN+rVV10": 0.655, "RPBE": 0.607}, {"member": "Pt", "note": "Its own record lists a doubt.", "PBEsol": 0.428, "r²SCAN+rVV10": 0.492, "RPBE": 0.413}, {"member": "Au", "note": "Its own record lists a doubt.", "PBEsol": 0.265, "r²SCAN+rVV10": 0.27, "RPBE": 0.221}], "agreement": {"margin": 0.02, "all methods": {"on_each_member's_sign": {"agree": 14, "disagree": 0}, "on_each_pair's_order": {"agree": 78, "disagree": 5, "too_close_to_tell": 8}}, "r²SCAN+rVV10 against PBEsol": {"on_each_member's_sign": {"agree": 14, "disagree": 0}, "on_each_pair's_order": {"agree": 79, "disagree": 5, "too_close_to_tell": 7}, "mean_difference": -0.0155, "mean_absolute_difference_as_percent_of_the_mean_size": 7.4, "mean_absolute_difference_in_changes_between_members_as_percent_of_their_mean_size": 22.4}, "RPBE against PBEsol": {"on_each_member's_sign": {"agree": 14, "disagree": 0}, "on_each_pair's_order": {"agree": 84, "disagree": 0, "too_close_to_tell": 7}, "mean_difference": -0.0505, "mean_absolute_difference_as_percent_of_the_mean_size": 13.0, "mean_absolute_difference_in_changes_between_members_as_percent_of_their_mean_size": 14.0}}}, {"quantity": "barrier for exchange with a surface atom, in eV", "methods_and_checks": ["Plane-wave PAW in the DFT code. Sites and paths were searched on a learned potential that was corrected to each member's first method, and were converged in every semilocal one, while any hybrid's values are single points. In an exchange the adatom takes a surface atom's place, and that atom becomes the adatom. On flat faces, mostly of metals, r²SCAN+rVV10's barriers have a median error of 26% against 87 measurements, which misses our mark of 20%. No strained, capped, alloyed or partly covered metal was among them."], "members": [{"member": "Al", "note": "Its own record lists a doubt.", "PBEsol": 0.708, "r²SCAN+rVV10": 0.691, "RPBE": 0.345}, {"member": "Ti", "note": "Its own record lists a doubt.", "PBEsol": 0.852, "r²SCAN+rVV10": 0.739, "RPBE": 0.432}, {"member": "Ru", "note": "Its own record lists a doubt.", "PBEsol": 0.669, "r²SCAN+rVV10": 0.856, "RPBE": 0.568}, {"member": "Ir", "note": "Its own record lists a doubt.", "PBEsol": 0.692, "r²SCAN+rVV10": 0.736}], "agreement": {"margin": 0.02, "all methods": {"on_each_member's_sign": {"agree": 4, "disagree": 0}, "on_each_pair's_order": {"agree": 1, "disagree": 3, "too_close_to_tell": 2}}, "r²SCAN+rVV10 against PBEsol": {"on_each_member's_sign": {"agree": 4, "disagree": 0}, "on_each_pair's_order": {"agree": 1, "disagree": 3, "too_close_to_tell": 2}, "mean_difference": 0.0252, "mean_absolute_difference_as_percent_of_the_mean_size": 12.4, "mean_absolute_difference_in_changes_between_members_as_percent_of_their_mean_size": 170.1}, "RPBE against PBEsol": {"on_each_member's_sign": {"agree": 3, "disagree": 0}, "on_each_pair's_order": {"agree": 1, "disagree": 2}, "mean_difference": -0.295, "mean_absolute_difference_as_percent_of_the_mean_size": 39.7, "mean_absolute_difference_in_changes_between_members_as_percent_of_their_mean_size": 174.3}}}, {"quantity": "adsorption energy, in eV", "methods_and_checks": ["Plane-wave PAW in the DFT code. Sites and paths were searched on a learned potential that was corrected to each member's first method, and were converged in every semilocal one, while any hybrid's values are single points. An adsorption energy is from the clean slab and the free atom, and is negative where the atom binds. Against 26 measured adsorption energies of metal atoms, nearly all on metals, r²SCAN+rVV10's median error is 26% (0.53 eV; always guessing the measured median gives 15%), and it binds too strongly in 21. That misses our mark of 10%."], "members": [{"member": "Al", "note": "Its own record lists a doubt.", "PBEsol": -5.392, "r²SCAN+rVV10": -5.472, "RPBE": -4.641}, {"member": "Ti", "note": "Its own record lists a doubt.", "PBEsol": -7.712, "r²SCAN+rVV10": -6.93, "RPBE": -6.631}, {"member": "Mn", "note": "Its own record lists a doubt.", "PBEsol": -4.501, "r²SCAN+rVV10": -4.364, "RPBE": -3.628}, {"member": "Co", "note": "Its own record lists a doubt.", "PBEsol": -4.826, "r²SCAN+rVV10": -4.318, "RPBE": -3.669}, {"member": "Ni", "note": "Its own record lists a doubt.", "PBEsol": -4.633, "r²SCAN+rVV10": -4.237, "RPBE": -3.55}, {"member": "Cu", "note": "Its own record lists a doubt.", "PBEsol": -3.747, "r²SCAN+rVV10": -3.821, "RPBE": -2.907}, {"member": "Mo", "note": "Its own record lists a doubt.", "PBEsol": -6.149, "r²SCAN+rVV10": -5.088, "RPBE": -4.889}, {"member": "Ru", "note": "Its own record lists a doubt.", "PBEsol": -5.851, "r²SCAN+rVV10": -5.197, "RPBE": -4.528}, {"member": "Ag", "note": "Its own record lists a doubt.", "PBEsol": -3.018, "r²SCAN+rVV10": -3.132, "RPBE": -2.202}, {"member": "Ta", "note": "Its own record lists a doubt.", "PBEsol": -9.29, "r²SCAN+rVV10": -8.766, "RPBE": -7.948}, {"member": "W", "note": "Its own record lists a doubt, and the adatom is only metastable on the surface.", "PBEsol": -7.793, "r²SCAN+rVV10": -6.978, "RPBE": -6.508}, {"member": "Ir", "note": "Its own record lists a doubt.", "PBEsol": -6.31, "r²SCAN+rVV10": -5.647, "RPBE": -4.917}, {"member": "Pt", "note": "Its own record lists a doubt.", "PBEsol": -5.397, "r²SCAN+rVV10": -5.182, "RPBE": -4.233}, {"member": "Au", "note": "Its own record lists a doubt.", "PBEsol": -3.479, "r²SCAN+rVV10": -3.582, "RPBE": -2.538}], "agreement": {"margin": 0.02, "all methods": {"on_each_member's_sign": {"agree": 14, "disagree": 0}, "on_each_pair's_order": {"agree": 82, "disagree": 7, "too_close_to_tell": 2}}, "r²SCAN+rVV10 against PBEsol": {"on_each_member's_sign": {"agree": 14, "disagree": 0}, "on_each_pair's_order": {"agree": 83, "disagree": 6, "too_close_to_tell": 2}, "mean_difference": 0.385, "mean_absolute_difference_as_percent_of_the_mean_size": 7.8, "mean_absolute_difference_in_changes_between_members_as_percent_of_their_mean_size": 22.3}, "RPBE against PBEsol": {"on_each_member's_sign": {"agree": 14, "disagree": 0}, "on_each_pair's_order": {"agree": 87, "disagree": 3, "too_close_to_tell": 1}, "mean_difference": 1.09, "mean_absolute_difference_as_percent_of_the_mean_size": 19.6, "mean_absolute_difference_in_changes_between_members_as_percent_of_their_mean_size": 12.4}}}]}